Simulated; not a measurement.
{"formula": "CeAl2", "space_group": "Fd-3m", "property": "a calculation that gave no result", "of": "relaxed structure and ground state", "method": {"name": "OFR2", "program": "VASP 6.6.1", "in_general": "The crystal is relaxed with density functional theory in VASP, a plane-wave PAW code, using OFR2, a meta-GGA functional that takes the density's Laplacian in place of the orbitals' kinetic energy, with spin. DFT starts from a learned potential's guess (PET-MAD or PET-OMat) where that lies near the starting structure, and from the starting structure too where the guess goes far. A few collinear magnetic orders are tried wherever a moment survives, and the relaxation keeps the starting symmetry unless such an order lowers it. All this is at 0 K, for perfectly ordered crystals, without zero-point energy, spin–orbit coupling, a Hubbard U or long-range dispersion forces. VASP gives the energies, forces and stresses, and our own optimiser moves the atoms and the cell, with the stress corrected for the finite cutoff. In our tests 14 of 17 magnets with up to four atoms gave a result, for 4 to 38 core-hours each, and most larger ones hadn't after three hours on 16 CPUs. Its stress missed its energy's slope by enough to move the volumes of elemental H, Mn and Fe by 4 to 5%, and its forces on Zr were noisy by up to 0.08 eV/Å. Two elements that it doesn't take here converged in it to energies that seem too low by over 0.1 eV per atom, and a compound could do the same."}, "notes": ["Its times may leave out other runs that it had begun."], "structure": {"relaxed_in": null, "starting_structure": "a measured one from the Crystallography Open Database", "before_relaxation": {"space_group": "Fd-3m", "origin_choice": 2, "cell": {"a": 8.05}, "sites": [["Ce", "8a", 0.125, 0.125, 0.125], ["Al", "16d", 0.5, 0.5, 0.5]]}}, "notes_on_the_results": {"notes": ["The electrons did not reach self-consistency."]}, "run_times": {"this_calculation": ["VASP, OFR2 single point, 10 runs: from 74 s (6 atoms, 6×6×6 k-mesh, light settings) to 48 min (6 atoms, 432 k-points, spin-polarised) on 4 vCPUs (AMD EPYC), summing to 3.4 h.", "VASP, OFR2 single point (24 atoms, 64 k-points, spin-polarised, light settings): 19 min on 16 vCPUs (AMD EPYC).", "The learned potential PET-OMat, finite-difference Hessian to precondition DFT's relaxation, 4 runs: from 10 s to 12 s (both of those: 6 atoms) on 4 vCPUs (AMD EPYC), summing to 44 s.", "VASP, OFR2 relaxation, 3 runs (spin-polarised): from 33 min (6 atoms, 6×6×6 k-mesh, 4 steps) to 68 min (12 atoms, 96 k-points, 4 steps) on 16 vCPUs (AMD EPYC), summing to 2.4 h.", "VASP, OFR2 relaxation, with its SCF unconverged, 2 runs (24 atoms, 54 k-points, spin-polarised): 3.3 to 3.8 h each on 32 vCPUs (AMD EPYC).", "VASP, check of an input that wasn't run, unfinished: 2 s on 32 vCPUs (AMD EPYC).", "VASP, check of an input that wasn't run, unfinished, 2 runs: 2 s each on 16 vCPUs (AMD EPYC).", "VASP, OFR2 single point, with its SCF unconverged, 4 runs (spin-polarised): from 1.7 h (12 atoms, 216 k-points) to 4.6 h (24 atoms, 108 k-points) on 16 vCPUs (AMD EPYC), summing to 13 h.", "Together these used 490 vCPU-hours."]}}